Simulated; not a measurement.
{"fragment": "Co(Me-amd)", "formula": "CoC4H9N2", "abbreviations": {"Me-amd": "N,N'-dimethylacetamidinate, C4H9N2"}, "face": "CoSi₂(110)", "about": "Part of a network of reactions for the thermal atomic layer deposition of CoSi2 on itself. The slab was cut from the crystal at rev-vdW-DF2's lattice (a = 5.349 Å), and is 7.6 Å thick, with its lowest 60% of atoms held and Co and Si outermost. In rev-vdW-DF2 its surface energy is 16% above that of the lowest face that was tried, (111), at chemical potentials midway between those of the film's equilibria with its two neighbouring solids. In rev-vdW-DF2's tests of this slab with Cl, CO and an adatom, a finer k-mesh than the energies' moved an energy of adsorption by up to 0.03 eV (1.8%), a wider cell (where the site was the same) by 0.02 eV (1.3%), and more held layers by 0.03 eV (1.8%), where the percentages are of those energies' mean size.", "method": "Plane-wave PAW DFT. rev-vdW-DF2 made the structures and vibrations, from starts that learned potentials proposed, and r²SCAN+rVV10, optB88-vdW and RPBE are single points on those structures. optB88-vdW is close kin to rev-vdW-DF2, so their agreement shows little, and RPBE has no dispersion, so it binds large fragments too weakly. A star marks what is adsorbed. Each fragment is alone in its cell on a clean face, where a film that grows is crowded and rough. Energies are electronic, with no zero-point energy unless they say so. The slab is Co30Si60, with its lowest 54 atoms held, in a cell of 1.21 nm² by 25 Å, with a dipole correction. Its k-mesh is 2×2 shifted for structures and 3×3 shifted for energies, which are extrapolated from a Gaussian smearing of 0.2 eV. Each energy had a search for lower electronic states. rev-vdW-DF2's also tested for a magnet, and the other methods have spin only where it found one. Free molecules and solids were relaxed in rev-vdW-DF2 too, in cells and meshes of their own, and each method has one cutoff for them and the slab. Atoms count as bonded within 1.22 times the sum of their covalent radii plus 0.1 Å, and hollows of different stacking aren't told apart. Wavenumbers are with the slab held still, so by the reduced mass the stretch of a bond to one of its atoms is too low, by up to about half where that atom is much the lighter.", "search": "The learned potential PET-MAD relaxed 112 starts, which were made by docking it at random sites. It then tried 96 changes to the lowest. Another learned potential relaxed 144 more starts. DFT relaxed 4 of the proposed structures.", "known_errors": ["Against 9 binding energies of H, O and small molecules on Ru, Rh and Ir, derived from measurements, the mean absolute error was 0.33 eV (29% of the mean size) in rev-vdW-DF2, 0.49 (43%) in r²SCAN+rVV10, 0.33 (29%) in optB88-vdW and 0.29 (25%) in RPBE. In rev-vdW-DF2, all of them were too strong. RPBE's error is mostly that of NH₃ and two alkanes, which it binds too weakly or not at all. In rev-vdW-DF2, 7 differences between them of over 0.2 eV (0.61 on average) were 25% off, and 100% had the right sign. So rev-vdW-DF2 missed our pass mark (0.2 eV and 25%, with differences under 50% off and 85% right in sign). Trends between faces are barely tested. No measured case had a halogen, a precursor or a large ligand, or was on Mo or a compound.", "In all 26 whole reactions that were checked against tabulated enthalpies (of metal halides, carbonyls and RuO₄), all four methods put the way from the gaseous precursor to the film too far uphill, by a mean 1.6 to 1.9 eV a molecule (47% to 57% of the mean size). Their spread doesn't show this error, and how it's shared among the steps is unknown.", "A random 75 early fragments were searched again, about three times as hard and from another seed. In rev-vdW-DF2 that found a state over 0.1 eV lower (3% of a mean formation energy) in 6 of them, by at most 0.8 eV. The larger ones among them had had about 50 to 65 starts on PET-MAD, where later ones have 112."], "first_starts_that_became_something_else_on_PET-MAD": {"Co* + Me-amd*": 1, "Co(CH3CNCH3)(CH3N)*": 1}, "formation_energy_eV": {"reaction": "Co(solid) + 4 CH4(g) + 2 NH3(g) → Co(Me-amd)* + 6.5 H2(g)", "rev-vdW-DF2": 1.97, "r²SCAN+rVV10": 2.49, "optB88-vdW": 1.96, "RPBE": 3.94, "range": "1.98 eV, 76% of their mean size (0.53 eV without RPBE)", "signs": "agree"}, "in_rev-vdW-DF2": {"bonded": "Co to 4 Co and 6 Si; N to 1 Si", "bonds_to_the_slab_Å": {"Co1–Si(s)": [2.36, 2.39, 2.44, 2.48, 2.49, 2.49], "Co1–Co(s)": [2.66, 2.67, 2.7, 2.7], "N12–Si(s)": [1.83]}, "own_bonds_Å": {"Co1–N6": 1.97, "C2–N6": 1.46, "N6–C7": 1.32, "C7–C8": 1.51, "C7–N12": 1.36, "N12–C13": 1.46}, "bader_charge_e": -0.6, "bader_charges_e": {"Co1": 0.04, "C2": 0.33, "N6": -1.11, "C7": 1.02, "C8": 0.02, "N12": -1.4, "C13": 0.33}, "work_function_eV": {"clean": 5.09, "with_it": 3.87}, "d_band_centre_of_the_bonded_atoms_when_clean_eV": -1.32, "largest_move_of_a_slab_atom_Å": 0.29, "poses_and_their_eV_above_it_on_the_structures_mesh": [["Co to 4 Co and 6 Si; N to 1 Si", 0.0], ["Co to 4 Co and 6 Si; N to 1 Co", 0.27]], "structure_Å": "Co1 0.00 0.00 0.13; C2 0.23 1.08 2.90; H3 -0.22 0.98 3.90; H4 -0.27 1.92 2.40; H5 1.30 1.35 3.01; N6 0.06 -0.13 2.09; C7 0.08 -1.29 2.71; C8 0.45 -1.41 4.17; H9 -0.44 -1.36 4.81; H10 1.13 -0.61 4.47; H11 0.94 -2.37 4.36; N12 -0.19 -2.42 2.01; C13 -0.33 -3.69 2.73; H14 -0.90 -4.39 2.10; H15 0.65 -4.17 2.93; H16 -0.89 -3.57 3.67; Co(s) -0.57 1.67 -1.86; Co(s) 0.62 -1.83 -1.76; Si(s) 1.35 0.38 -1.93; Si(s) -1.28 -0.52 -1.93; Co(s) 2.57 0.83 -0.04; Co(s) -2.49 -0.93 -0.05; Si(s) -1.97 1.29 -0.04; Si(s) -0.66 -2.34 0.24; Si(s) 0.77 2.26 -0.08; Si(s) 2.06 -1.39 -0.05"}, "run_times": ["a search for a fragment's poses with the learned potential PET-MAD (106 atoms): 1,196 s on 16 vCPUs (AMD EPYC).", "relaxations with a learned potential, and not DFT (106 atoms): 39 s on one shared H100.", "rev-vdW-DF2 relaxation of a slab, 5 runs (90 to 106 atoms): 25 to 597 s each on 16 vCPUs (AMD EPYC, Intel Xeon).", "rev-vdW-DF2 single point on a slab, with a search for lower electronic states, 3 runs (90 to 106 atoms): 59 to 1,493 s each on 16 vCPUs (AMD EPYC, Intel Xeon).", "r²SCAN+rVV10 single point on a slab, with a search for lower electronic states, 2 runs (90 to 106 atoms): 132 to 204 s each on 16 vCPUs (AMD EPYC, Intel Xeon).", "optB88-vdW single point on a slab, with a search for lower electronic states, 2 runs (90 to 106 atoms): 53 to 154 s each on 16 vCPUs (AMD EPYC, Intel Xeon).", "RPBE single point on a slab, with a search for lower electronic states, 2 runs (90 to 106 atoms): 38 to 88 s each on 16 vCPUs (AMD EPYC, Intel Xeon).", "rev-vdW-DF2 force constants of an adsorbate by finite differences in the DFT code, 3 runs (106 atoms): 584 to 1,211 s each on 16 vCPUs (AMD EPYC, Intel Xeon)."]}